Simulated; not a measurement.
{"step": "C2H5* + O* → CH3CH* + OH*", "face": "Mo(321)", "about": "Part of a network of reactions for the thermal atomic layer deposition of Mo on itself. The slab was cut from the crystal at rev-vdW-DF2's lattice (a = 3.149 Å), and is 8.2 Å thick, with its lowest 45% of atoms held. It has narrow (110) terraces, between close-packed steps. In rev-vdW-DF2's tests of this slab with Cl, CO and an adatom, a finer k-mesh than the energies' moved an energy of adsorption by up to 0.02 eV (0.9%), a wider cell (where the site was the same) by 0.010 eV (0.5%), and more held layers by 0.007 eV (0.4%), where the percentages are of those energies' mean size.", "method": "Plane-wave PAW DFT in our DFT code. rev-vdW-DF2 made the structures and vibrations, from starts that learned potentials proposed, and r²SCAN+rVV10, optB88-vdW and RPBE are single points on those structures. optB88-vdW is close kin to rev-vdW-DF2, so their agreement shows little, and RPBE has no dispersion, so it binds large fragments too weakly. A star marks what is adsorbed. Each fragment is alone in its cell on a clean face, where a film that grows is crowded and rough. Energies are electronic, with no zero-point energy unless they say so. The slab is Mo66, with its lowest 30 atoms held, in a cell of 1.11 nm² by 25 Å, with a dipole correction. Its k-mesh is 2×2 shifted for structures and 3×3 for energies, which are extrapolated from a Gaussian smearing of 0.2 eV. Each energy had a search for lower electronic states. rev-vdW-DF2's also tested for a magnet, and the other methods have spin only where it found one. Wavenumbers are with the slab held still, so by the reduced mass the stretch of a bond to one of its atoms is too low, by up to about half where that atom is much the lighter. Reactants and products are each at their lowest found, and apart, from runs that aren't among those timed here. Atoms count as bonded within 1.22 times the sum of their covalent radii plus 0.1 Å, and hollows of different stacking aren't told apart.", "search": "The learned potential PET-MAD began 18 scans and 40 guesses with the bonds half made, and refined the lowest, which it also tried at 24 other places. Another learned potential climbed from 32 copies of the lowest tops. DFT tried 1 of the lowest paths, and a lower one may exist. Moves between sites and conformers are taken to be faster than the step. One calculator jumped between all these structures, which is the likely cause of any warning on its trajectory's energy.", "known_errors": ["Against 15 barriers of small molecules on Ru, Rh, Ir and NiAl, derived from measurements (three are those of functionals that match molecular beams, one of them RPBE), the mean absolute error was 0.41 eV (46% of the mean size) in rev-vdW-DF2, 0.50 (55%) in r²SCAN+rVV10, 0.35 (39%) in optB88-vdW and 0.16 (18%) in RPBE. On average rev-vdW-DF2 put the 7 from the gas 0.56 eV (77%) too low, the 5 splittings on the surface 0.29 eV (31%) too low and the 3 recombinations 0.28 eV (22%) too high. In rev-vdW-DF2, 29 differences between them of over 0.2 eV (0.87 on average) were 58% off, and 86% had the right sign. So rev-vdW-DF2 missed our pass mark (0.2 eV and 25%, with differences under 50% off and 85% right in sign). RPBE met it. Trends between faces are barely tested. No measured case had a halogen, a precursor or a large ligand, or was on Mo or a silicide.", "A random 162 steps were searched again on PET-MAD alone, about three times as hard and from another seed. In rev-vdW-DF2 its top was over 0.1 eV lower (about 14% of a typical barrier) in 24, and that much higher in 11. Only 10 of the lower ones were converged saddles that lead to the products, and those were at most 0.5 eV lower.", "As a test of the program alone, VASP made r²SCAN+rVV10 single points on the same structures for 1099 steps of smaller fragments without spin. Its barriers differed from our DFT code's by a mean 0.004 eV (0.6% of their mean size), and by at most 0.03."], "outcome": "The top is a saddle that was converged on DFT's forces, with a negative curvature along its mode. DFT relaxations from its two sides gave the structures before and after it. Those could stop at 0.05 eV/Å, so either may be a shelf and no true minimum.", "top_above_the_reactants_eV": {"rev-vdW-DF2": 1.27, "r²SCAN+rVV10": 1.39, "optB88-vdW": 1.39, "RPBE": 1.55, "range": "0.28 eV, 20% of their mean size (0.12 eV without RPBE)"}, "reaction_energy_eV": {"rev-vdW-DF2": 0.72, "r²SCAN+rVV10": 0.73, "optB88-vdW": 0.78, "RPBE": 0.76, "range": "0.06 eV, 8% of their mean size (0.06 eV without RPBE)", "signs": "agree"}, "rates": {"about": "By transition-state theory, at kT/h over the highest in free energy of the top and the two sides, with no tunnelling, diffusion or count of equivalent paths. Where two fragments meet, a constant is per site, and is to be multiplied by both coverages. The adsorbate's atoms vibrate harmonically on a rigid slab, with imaginary modes and those under 50 cm⁻¹ raised to that, which understates the entropy of what is loosely bound.", "°C": [200, 300, 400], "forward": {"rev-vdW-DF2_zero_point_change_to_the_top_eV": -0.16, "rev-vdW-DF2_prefactor_over_the_top_at_300_°C_per_s": "1.6e+12", "log10_rate_constant_per_s": {"rev-vdW-DF2": [0.3, 2.4, 3.9], "r²SCAN+rVV10": [-0.9, 1.4, 3.0], "optB88-vdW": [-0.9, 1.4, 3.0], "RPBE": [-2.7, -0.1, 1.8], "range": [3.0, 2.5, 2.1], "range_without_RPBE": [1.2, 1.0, 0.9]}}, "backward": {"rev-vdW-DF2_zero_point_change_to_the_top_eV": -0.12, "rev-vdW-DF2_prefactor_over_the_top_at_300_°C_per_s": "1.5e+12", "log10_rate_constant_per_s": {"rev-vdW-DF2": [7.5, 8.3, 8.9], "r²SCAN+rVV10": [6.4, 7.4, 8.1], "optB88-vdW": [7.0, 7.9, 8.5], "RPBE": [5.1, 6.3, 7.2], "range": [2.4, 2.0, 1.7], "range_without_RPBE": [1.1, 0.9, 0.8]}}}, "in_rev-vdW-DF2": {"apart": {"C2H5*": "C to 2 Mo; C to 1 Mo; H to 1 Mo", "O*": "O to 3 Mo", "CH3CH*": "C to 3 Mo; H to 1 Mo (×2); C to 1 Mo", "OH*": "O to 2 Mo"}, "along_the_path": {"before": {"eV_against_the_top_on_the_structures_mesh": -0.79, "parting_C1–H2_Å": 1.11, "forming_H2–O8_Å": 2.16, "bonded": "C to 3 Mo; H to 1 Mo (×2); C to 1 Mo; O to 2 Mo"}, "top": {"eV_against_the_top_on_the_structures_mesh": 0.0, "parting_C1–H2_Å": 1.45, "forming_H2–O8_Å": 1.21, "bonded": "C to 3 Mo; H to 1 Mo (×2); C to 1 Mo; O to 2 Mo"}, "after": {"eV_against_the_top_on_the_structures_mesh": -0.4, "parting_C1–H2_Å": 2.83, "forming_H2–O8_Å": 0.97, "bonded": "C to 3 Mo; H to 1 Mo (×2); C to 1 Mo; O to 2 Mo"}}, "at_the_top": {"bonds_to_the_slab_Å": {"C1–Mo(s)": [2.21, 2.31, 2.39], "H3–Mo(s)": [2.06], "C4–Mo(s)": [2.48], "H7–Mo(s)": [2.03], "O8–Mo(s)": [2.03, 2.05]}, "own_bonds_Å": {"C1–H3": 1.15, "C1–C4": 1.52, "C4–H5": 1.1, "C4–H6": 1.1, "C4–H7": 1.17, "H2–O8": 1.21}, "bader_charge_e": -1.47, "bader_charges_e": {"C1": -0.71, "H2": 0.43, "H3": -0.04, "C4": -0.04, "H5": 0.03, "H6": 0.04, "H7": -0.07, "O8": -1.1}, "work_function_eV": {"clean": 4.45, "with_it": 4.32}, "d_band_centre_of_the_bonded_atoms_when_clean_eV": -0.19, "largest_move_of_a_slab_atom_Å": 0.13, "wavenumbers_cm-1": "1357i 153 215 260 284 307 318 401 543 586 738 926 953 1034 1106 1213 1264 1296 1379 1512 2193 2423 2933 3004", "structure_Å": "C1 0.00 0.00 0.62; H2 -0.85 -1.08 1.06; H3 0.94 -0.53 1.01; C4 -0.44 1.04 1.65; H5 0.25 1.10 2.51; H6 -1.47 0.89 1.99; H7 -0.46 2.15 1.28; O8 -1.59 -1.97 1.42; Mo(s) -0.96 -0.62 -1.38; Mo(s) 0.02 1.80 -0.66; Mo(s) 1.99 -0.09 -0.71; Mo(s) -3.06 -1.47 0.11; Mo(s) -0.96 -3.36 0.06"}}, "run_times": ["a search for a fragment's poses with the learned potential PET-MAD (73 atoms): 126 s on 16 vCPUs (AMD EPYC).", "a search for a step's saddles with the learned potential PET-MAD (74 atoms): 671 s on 16 vCPUs (AMD EPYC).", "rev-vdW-DF2 search for a saddle and its ends in our DFT code, with the learned potential PET-MAD choosing the steps (74 atoms): 366 s on 16 vCPUs (AMD EPYC).", "rev-vdW-DF2 relaxation of a slab in our DFT code (66 atoms): 29 s on 16 vCPUs (AMD EPYC).", "rev-vdW-DF2 single point on a slab in our DFT code, with a search for lower electronic states, 3 runs (66 to 74 atoms): 16 to 341 s each on 16 vCPUs (AMD EPYC).", "r²SCAN+rVV10 single point on a slab in our DFT code, with a search for lower electronic states, 2 runs (66 to 74 atoms): 117 to 207 s each on 16 vCPUs (AMD EPYC).", "optB88-vdW single point on a slab in our DFT code, with a search for lower electronic states, 2 runs (66 to 74 atoms): 36 to 178 s each on 16 vCPUs (AMD EPYC, Intel Xeon).", "RPBE single point on a slab in our DFT code, with a search for lower electronic states, 2 runs (66 to 74 atoms): 34 to 49 s each on 16 vCPUs (AMD EPYC).", "searches for saddles and their ends with a learned potential, and not DFT (74 atoms): 24 s on one shared H100.", "rev-vdW-DF2 force constants of an adsorbate by finite differences in our DFT code, 2 runs (74 atoms): 344 to 1,411 s each on 16 vCPUs (AMD EPYC, Intel Xeon)."]}